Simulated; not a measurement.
{"formula": "Ba3In2Ga4", "space_group": "P3m1", "property": "magnetic ground state among collinear orders", "method": {"name": "r²SCAN", "program": "dft", "known_error": "On metals with no moment on V to Ni or in an f shell in our tests, it told rightly whether a magnet has a net moment or is an antiferromagnet in 4 of 7, gave moments to 7 of 18 that have no magnetic order, and made weak magnets' moments several times too large. Its competing phases and elements may have used any of our builds. Put on one zero, their energies agreed within 0.13 meV per atom in nine of ten, but about one magnetic run in fifty ended in another state."}, "notes": ["The moments are spins alone, and a site's is that within a sphere whose radius is about 0.4 of its atom's shortest bond.", "A label such as In1 counts that element's sites, in the structure's order.", "The polarisation is averaged over about 0.1 eV."], "caution": "Some of these results are doubtful; see the notes after them.", "values": {"magnetic_order": "ferrimagnetic", "kind_of_order_is_decided_in_this_method": true, "net_moment_μB_per_formula_unit": 0.06, "magnetisation_T": 0.002, "site_moments_μB": {"In1": 0.04, "In2": 0.04, "Ga1": 0.08, "Ga2": -0.09, "Ga3": -0.08, "Ga4": -0.07, "Ga5": -0.06, "Ga6": 0.09, "Ga7": -0.07, "Ga8": 0.08}, "spin_polarisation_at_fermi_level_percent": 0, "list_of_orders": [{"order": "weak moments", "energy_meV_per_magnetic_atom": 0}, {"order": "no moments", "energy_meV_per_magnetic_atom": 7.4}]}, "structure": {"cell": {"a": 4.608, "c": 30.819}, "sites": [["Ba", "1a", 0, 0, 0], ["Ba", "1a", 0, 0, 0.1597], ["Ba", "1a", 0, 0, 0.3302], ["Ba", "1a", 0, 0, 0.49], ["Ba", "1a", 0, 0, 0.6602], ["Ba", "1a", 0, 0, 0.8196], ["In", "1b", "1/3", "2/3", 0.245], ["In", "1b", "1/3", "2/3", 0.5751], ["In", "1b", "1/3", "2/3", 0.9019], ["In", "1c", "2/3", "1/3", 0.9177], ["Ga", "1b", "1/3", "2/3", 0.0798], ["Ga", "1b", "1/3", "2/3", 0.4101], ["Ga", "1b", "1/3", "2/3", 0.7409], ["Ga", "1c", "2/3", "1/3", 0.0785], ["Ga", "1c", "2/3", "1/3", 0.245], ["Ga", "1c", "2/3", "1/3", 0.41], ["Ga", "1c", "2/3", "1/3", 0.5752], ["Ga", "1c", "2/3", "1/3", 0.7399]], "relaxed_in": "r²SCAN", "starting_structure": "a calculated one from the Alexandria database"}, "ground_state": {"method": "r²SCAN", "program": "dft", "energy_above_hull_meV_per_atom": 52}, "notes_on_the_results": {"notes": ["By their coarse meshes of k-points, the list's energies can be several meV off.", "Spins are opposed in all of the Ga1–Ga4 pairs at 2.66 Å and in all of the Ga2–Ga6 pairs at 2.66 Å. DFT often gives a metal weak moments that the real one lacks, so this one's may not be real.", "This is the lowest state found from two collinear starts. The list's distances and energies, per Ga, are from rougher runs with fewer k-points, on the structure relaxed from parallel spins. With the two compared states relaxed and with the full k-points, the best other state whose large spins aren't parallel, which has no moments, lies 7.3 meV per Ga higher."]}}